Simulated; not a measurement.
{"title": "Dissociative adsorption, on bare β-Si₃N₄(0001): BCl₃ dissociates at its bond to Cl", "sort": "dissociative adsorption", "process": "Steps of this sort occur in chemical vapour and atomic layer deposition. These molecules and this surface are one of many combinations that were calculated for comparison, and need not be a working process.", "equation": "BCl₃ → BCl₂* + Cl*", "notation": "A star marks what is bound to the surface.", "surface": "bare β-Si₃N₄(0001)", "molecules": ["BCl₃, boron trichloride"], "series": [{"series": "on several surfaces: BCl₃ dissociates at its bond to Cl", "what_changes": "the surface", "here": "bare β-Si₃N₄(0001)"}, {"series": "on bare β-Si₃N₄(0001): MCl₃ dissociates at its bond to Cl", "what_changes": "the central atom M", "here": "B"}], "method": {"slab": "The slab was cut from the bulk crystal, with five atomic planes. Its lowest layers are held at the bulk's places, and their cut bonds are capped with H. Its top was annealed with the learned potential PET-MAD-S 1.6, and r²SCAN+rVV10 then chose among several forms. The cell has r²SCAN+rVV10's own lattice constants. This is the cleaved face, whose threefold Si and twofold N atoms have states in the gap. The crystal's own narrow channels run straight through the slab, to its held back. For this record DFT relaxed all but the 60 held atoms of the slab's 123 (Si₄₅N₆₀H₁₈), in a periodic cell of 13.16 by 13.16 Å at 120° (1.50 nm²) that is 22.5 Å high. Any DFT that went into making the slab beforehand, as for its lattice constants, was done in our DFT code, another plane-wave PAW code.", "dft": "Plane-wave PAW DFT in VASP 6.6.1, with a cutoff of 500 eV, the Γ point alone, Gaussian smearing of 0.01 eV and a dipole correction. Each gas is one molecule in a box, at the same cutoff. The PAW datasets are VASP's B_GW, Cl_h, H_GW, N_GW_new and Si, whose projectors are applied in real space on slabs. Structures were converged on r²SCAN+rVV10's own forces, to 0.03 eV/Å unless a doubt says otherwise, by our optimiser, in which a learned potential only chooses the next point. Each energy is then a single point from a fresh start, with its total moment held at a whole number. Where a closed shell on a slab had orbitals that polarise easily, or a narrow gap, a start with opposed moments was tried too, and a triplet if that won, if the gap was narrow or, in r²SCAN+rVV10, if one atom had filled and empty levels close together. A molecule with a small gap was tried at other total moments. Other methods began from r²SCAN+rVV10's moments, and on a slab kept an open shell's total. The lowest state is given, and that search can miss a lower one. The values in HSE06-D3(BJ), rev-vdW-DF2 and RPBE are such single points on r²SCAN+rVV10's structures, and not those methods' own minima or saddles. RPBE has no dispersion term, so can put a state that dispersion binds, as it does a large adsorbed molecule, far too high. Short launches in RPBE start each run, seed its spins, and print the charges of r²SCAN+rVV10's orbitals, which they then hold still. Their energies and forces, of which VASP can warn, aren't used.", "search": "Paths were searched with the potential PET-MAD (PET-MAD-S 1.6, learned from r²SCAN without spin), with D3(BJ) added. From 12 choices of reacting atoms it relaxed 196 poses with the bonds half made, tried to climb from 14 of them to saddles, and drove the bonds from 20 other starts, and found 12 paths, repeats included. The choices were of these sorts: with the molecule's B brought to an N atom bonded to two Si, and its Cl to a Si atom bonded to three N, across the bond between those; with the molecule's B brought to an N atom bonded to two Si, and its Cl to a Si atom bonded to three N; with the molecule's B brought to an N atom bonded to three Si, and its Cl to a Si atom bonded to three N, across the bond between those; with the molecule's B brought to an N atom bonded to three Si, and its Cl to a Si atom bonded to three N. A second learned potential made 125 further searches for saddles and relaxed 200 poses of the adsorbed gas. One of the lowest paths was then tried in DFT. A lower path, or another reaction altogether, may exist. Any barrier between the gas and the path's start wasn't searched for in DFT.", "zero_point_terms": "They are harmonic, from the vibrations of 9 atoms at and around the reacting bonds, with all the others held. Each is for r²SCAN+rVV10's own states, and needn't suit a method whose value is between others. DFT's are from central differences of 0.03 Å, which soften the turning of an X–H, so that a free H₂'s or HF's reads up to about 200i cm⁻¹. "}, "known_errors": ["This sort of step missed our check against measurements. Against 2 measured activation energies of water's and methanol's sticking on Si(001), with zero-point terms added, r²SCAN+rVV10 was off by 0.45 eV on average (123% of their mean size), and too low in each. On the same structures the error was 0.27 eV (74%) in HSE06-D3(BJ), 0.33 eV (92%) in rev-vdW-DF2, 0.15 eV (40%) in RPBE. An apparent activation energy of sticking is only a rough measure of the saddle's energy from the gas. No precursor was checked. These checks, and any counts of repeated searches, are from calculations in our DFT code, another code. On our DFT code's structures for 81 cases, VASP's barriers and energies differed from that code's by a mean 0.016 eV in r²SCAN+rVV10 (1.4% of their mean size), by 0.009 eV or less in HSE06-D3(BJ) and RPBE (under 1%), and by 0.031 eV in rev-vdW-DF2 (3%). In the 38 quickest of 64 cases that were repeated whole, r²SCAN+rVV10's values differed by a median 0.013 eV (1%). But three of those searches ended with another path or site, and had values up to fourfold, or 1.5 eV, apart.", "In 97 random steps of this kind, searched with one potential, a second search with twice the tries found a path more than 0.1 eV lower, or one with no barrier, in 16, where barriers averaged 0.9 eV. Three slower ones hadn't ended, and neither search can find a mechanism that wasn't among its routes.", "In our DFT code, a finer k-mesh moved barriers and reaction energies by under 0.01 eV on average (under 1%), and by 0.17 eV at most.", "Energies are electronic ones, extrapolated to no smearing, with no zero-point, thermal or entropy terms and no spin–orbit coupling. They hold for this slab and coverage, and the slab's size wasn't varied for this case."], "reacting_bonds": {"site_and_mechanism": "with the molecule's B brought to an N atom bonded to two Si, and its Cl to a Si atom bonded to three N, across the bond between those", "bonds_to_form": ["B124–N101", "Cl125–Si89"], "bonds_to_break": ["B124–Cl125"], "bonds_free_to_break_or_stay": ["N101–Si89"]}, "outcome": "No barrier was found along this path. DFT followed it downhill to the reacted state. It starts 0.36 eV below the reactants apart, with the gas's nearest atom 3.5 Å from one of the surface's. The gas can also stay whole, as the adsorbed complex, and the barrier from that is unknown.", "values": [{"quantity": "barrier from the path's start to its end", "definition": "No saddle was found, in r²SCAN+rVV10. The other methods didn't test that.", "eV": {"r²SCAN+rVV10": 0.0}}, {"quantity": "adsorption energy", "definition": "The energy of the adsorbed complex less that of the reactants apart. It's negative where the gas binds, before it reacts. Places near the reacting sites were searched, and DFT also began from the lowest pose of a separate search over the whole face.", "eV": {"r²SCAN+rVV10": -1.79, "HSE06-D3(BJ)": -2.03, "rev-vdW-DF2": -1.68, "RPBE": -0.46}, "agreement": "The slab's 3 methods with dispersion agree on the sign, and span 0.35 eV, or 20% of r²SCAN+rVV10's value. RPBE, without dispersion, has the same sign as r²SCAN+rVV10.", "zero_point_term_to_add_eV": {"r²SCAN+rVV10": 0.04}}, {"quantity": "reaction energy", "definition": "The energy of the path's end less that of the reactants apart. It's negative where the step releases energy. The product is the minimum in which this path ends, and may not be the lowest.", "eV": {"r²SCAN+rVV10": -4.44, "HSE06-D3(BJ)": -4.61, "rev-vdW-DF2": -4.11, "RPBE": -2.82}, "agreement": "The slab's 3 methods with dispersion agree on the sign, and span 0.50 eV, or 11% of r²SCAN+rVV10's value. RPBE, without dispersion, has the same sign as r²SCAN+rVV10.", "zero_point_term_to_add_eV": {"r²SCAN+rVV10": 0.07}}], "notes": ["A separate search over sites and conformers found no product of this equation alone that lies more than 0.05 eV below this path's.", "HSE06-D3(BJ)'s exact exchange is on VASP's coarser grid (PRECFOCK = Fast). "], "states": {"about": "All of these are r²SCAN+rVV10's, unless a key names another method. An atom's number is its place in the cell, and a bonded neighbour is any atom within about 1.3 times the sum of the covalent radii, which at a saddle can be a mere contact. Energies count from the surface before the step, with any arriving gas far away. Stiff vibrations are the harmonic ones above 1300 cm⁻¹, of the atoms around the reacting bonds alone. A slab's gap and edges are those of the whole thin slab at its k-points, surface states and underside included, so they aren't the material's own. Where a molecule has no bound empty level, its LUMO is a state of its box. The dipole is the whole cell's, and is positive where its positive end is on top. Bader's charges are from VASP's smooth valence density, in basins that critic2 found, and in tests lay up to 0.23 e from those of our DFT code (about 6% of Si's, and 10% of H's). ", "in_order": [{"state": "the surface before the step", "is": "a minimum", "lengths_Å": {"N101–Si89": 1.6}, "bonded_neighbours_Å": {"Si89": "N101 1.60, N83 1.70, N95 1.74", "N101": "Si89 1.60, Si65 1.68"}, "bader_charges_e": {"Si89": 2.91, "N101": -2.15}, "gap_eV": {"r²SCAN+rVV10": 2.87, "HSE06-D3(BJ)": 3.77}, "band_edges_from_the_vacuum_eV": {"r²SCAN+rVV10": {"highest_filled": -6.21, "lowest_empty": -3.34}, "HSE06-D3(BJ)": {"highest_filled": -6.76, "lowest_empty": -2.99}}, "dipole_e_Å": -1.15}, {"state": "the arriving gas", "is": "a molecule of BCl₃", "lengths_Å": {"B124–Cl125": 1.74}, "bonded_neighbours_Å": {"B124": "Cl125 1.74, Cl126 1.74, Cl127 1.74", "Cl125": "B124 1.74"}, "bader_charges_e": {"B124": 2.09, "Cl125": -0.69}, "homo_lumo_gap_eV": {"r²SCAN+rVV10": 5.67, "HSE06-D3(BJ)": 6.54}}, {"state": "the adsorbed complex", "is": "a minimum off the path, the lowest that was found with the gas whole, which may lie at another site", "energy_eV": -1.79, "lengths_Å": {"B124–Cl125": 1.89, "B124–N96": 1.51, "Cl125–Si93": 2.37}, "bonded_neighbours_Å": {"Si93": "N103 1.60, N78 1.69, N96 1.84, Cl125 2.37", "N96": "B124 1.51, Si87 1.84, Si90 1.84, Si93 1.84", "B124": "N96 1.51, Cl126 1.89, Cl127 1.89, Cl125 1.89", "Cl125": "B124 1.89, Si93 2.37"}, "bader_charges_e": {"Si93": 2.95, "N96": -2.36, "B124": 2.06, "Cl125": -0.66, "sum over the atoms from the gas": 0.08}, "gap_eV": {"r²SCAN+rVV10": 2.83, "HSE06-D3(BJ)": 3.73}, "dipole_e_Å": -0.64, "other_bonds_since_the_reactants": "Si87–Cl126, Si90–Cl127, Si93–Cl125 and N96–B124 formed"}, {"state": "the path's start", "is": "no minimum, but the point from which DFT's free relaxation began, as the potential's search placed it", "energy_eV": -0.36, "lengths_Å": {"B124–N101": 3.5, "Cl125–Si89": 3.89, "B124–Cl125": 1.74, "N101–Si89": 1.6}}, {"state": "the path's end", "is": "a minimum", "energy_eV": -4.44, "lengths_Å": {"B124–N101": 1.39, "Cl125–Si89": 2.03, "B124–Cl125": 3.11, "N101–Si89": 1.75}, "stiff_vibrations_per_cm": [1321], "bonded_neighbours_Å": {"Si89": "N83 1.72, N101 1.75, N95 1.76, Cl125 2.03", "N101": "B124 1.39, Si89 1.75, Si65 1.76", "B124": "N101 1.39, Cl126 1.73, Cl127 1.86", "Cl125": "Si89 2.03"}, "bader_charges_e": {"Si89": 3.05, "N101": -2.3, "B124": 2.14, "Cl125": -0.74, "sum over the atoms from the gas": 0.02}, "gap_eV": {"r²SCAN+rVV10": 2.83, "HSE06-D3(BJ)": 3.74}, "dipole_e_Å": -0.91, "other_bonds_since_the_reactants": "Si93–Cl127 formed"}]}, "structures": {"about": "Positions in Å of the reacting groups and the atoms that hold them, with the vacuum along +z. The slab is periodic in its plane, so two bonded atoms may be printed a cell apart. The minima and saddles are r²SCAN+rVV10's.", "the path's start": "Si65 5.08 9.17 11.64; N83 4.32 12.42 11.55; Si89 3.87 11.37 12.80; Si93 7.95 9.07 12.80; N95 2.19 11.40 13.26; N101 4.64 9.98 13.05; B124 4.50 9.58 16.52; Cl125 5.13 11.21 16.48; Cl126 2.80 9.33 16.85; Cl127 5.54 8.22 16.27", "the path's end": "Si65 5.09 9.15 11.54; N83 4.39 12.39 11.60; Si89 3.90 11.61 13.05; Si93 7.86 9.09 12.92; N95 2.16 11.39 13.21; N101 4.61 10.01 13.00; B124 4.77 9.37 14.22; Cl125 4.49 12.41 14.82; Cl126 3.57 8.99 15.41; Cl127 6.47 8.85 14.75"}, "run_times": ["search for the step's paths with the learned potential PET-MAD and D3(BJ) (127 atoms): 4,893 s on 16 vCPUs (AMD EPYC).", "first guesses at the step's saddles with the learned potential PET-MAD and D3(BJ) (127 atoms): 401 s on 16 vCPUs (AMD EPYC).", "searches for saddles and their ends with a learned potential, and not DFT, 3 runs (127 atoms): 11 to 111 s each on one shared H100.", "turning groups about their bonds, with no energies: 2 s on 4 vCPUs (AMD EPYC).", "relaxations with a learned potential, and not DFT, 2 runs (127 atoms): 24 to 54 s each on one shared H100.", "checks of the proposed structures with the learned potential PET-MAD and D3(BJ), 2 runs (127 atoms): 27 to 333 s each on 8 vCPUs (AMD EPYC).", "r²SCAN+rVV10 relaxation in VASP, with the learned potential PET-MAD choosing the steps, 6 runs (123 to 127 atoms): 283 to 809 s each on 32 vCPUs (AMD EPYC, Intel Xeon).", "r²SCAN+rVV10 single point in VASP, after a rough start in RPBE, 8 runs (123 to 127 atoms): 207 to 364 s each on 32 vCPUs (AMD EPYC, Intel Xeon).", "r²SCAN+rVV10 relaxation of a molecule in VASP, with the learned potential PET-MAD choosing the steps (4 atoms): 182 s on 8 vCPUs (AMD EPYC).", "r²SCAN+rVV10 single point of a molecule in VASP, after a rough start in RPBE (4 atoms): 108 s on 8 vCPUs (AMD EPYC).", "r²SCAN+rVV10 search for saddles and their ends in VASP, with the learned potential PET-MAD choosing the steps (127 atoms): 1,773 s on 32 vCPUs (Intel Xeon).", "search for the lowest product with the learned potential PET-MAD and D3(BJ) (127 atoms): 411 s on 16 vCPUs (AMD EPYC).", "rev-vdW-DF2 single point of a molecule in VASP, after a rough start in RPBE (4 atoms): 46 s on 8 vCPUs (Intel Xeon).", "RPBE single point of a molecule in VASP, after a rough start in RPBE (4 atoms): 14 s on 8 vCPUs (Intel Xeon).", "HSE06-D3(BJ) single point of a molecule in VASP, after a rough start in RPBE (4 atoms): 34 s on 8 vCPUs (AMD EPYC).", "rev-vdW-DF2 single point in VASP, after a rough start in RPBE, 3 runs (123 to 127 atoms): 197 to 301 s each on 16 vCPUs (AMD EPYC).", "RPBE single point in VASP, after a rough start in RPBE, 3 runs (123 to 127 atoms): 151 to 216 s each on 16 vCPUs (AMD EPYC, Intel Xeon).", "HSE06-D3(BJ) single point in VASP, after a rough start in RPBE, 3 runs (123 to 127 atoms): 421 to 677 s each on 32 vCPUs (AMD EPYC).", "r²SCAN+rVV10 force constants by finite differences in VASP, 3 runs (123 to 127 atoms): 1,897 to 5,310 s each on 32 vCPUs (AMD EPYC).", "r²SCAN+rVV10 force constants by finite differences in VASP (4 atoms): 737 s on 8 vCPUs (AMD EPYC)."]}